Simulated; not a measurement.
{"formula": "LiPd2Ge", "space_group": "Fm-3m", "property": "sound speeds, the Debye temperature, and rough estimates of the thermal conductivity", "method": {"name": "Christoffel's equation for sound, starting from the crystal as relaxed in optB88-vdW", "program": "VASP 6.6.1", "run_in": "optB88-vdW", "by_quantity": ["Debye temperature, longitudinal speed of sound, transverse speed of sound: optB88-vdW, from the elastic constants"], "in_general": "The elastic constants, from strained cells in the ground state's own method, give the speeds and the Debye temperature. Cahill's model gives the conductivity of a glass, and Slack's formula a rough one for the crystal, with no scattering calculated and the anharmonicity guessed from Poisson's ratio. In our test on 51 measured crystals, with r²SCAN's elastic constants, Slack's was typically off by a factor of 2.6, either way. The ground state's own program gives the stresses. Our own scripts fit the elastic constants to them, and apply the published formulas."}, "values": {"longitudinal_sound_speed_of_a_polycrystal_in_km/s": 4.28, "shear_sound_speed_of_a_polycrystal_in_km/s": 1.78, "Debye_mean_of_the_sound_speeds_in_km/s": 1.88, "highest_sound_speed_in_any_direction_in_km/s": 4.87, "lowest_sound_speed_in_any_direction_in_km/s": 0.89, "acoustic_impedance_of_a_polycrystal_in_MRayl": 37.0, "Debye_temperature_from_the_elastic_constants_in_K": 232, "least_lattice_thermal_conductivity_at_300_K_by_Cahill's_model_in_W/(m_K)": 0.7, "lattice_thermal_conductivity_at_300_K_by_Slack's_formula_in_W/(m_K)": null}, "structure": {"cell": {"a": 6.079}, "sites": [["Li", "4a", 0, 0, 0], ["Pd", "8c", 0.25, 0.25, 0.25], ["Ge", "4b", 0.5, 0.5, 0.5]], "relaxed_in": "optB88-vdW", "starting_structure": "a calculated one from the Materials Project"}, "notes_on_the_results": {"notes": ["Sound, from the elastic constants by VASP's optB88-vdW: in a polycrystal 4.28 km/s lengthwise and 1.78 in shear, from a bulk modulus of 122 GPa, a shear modulus of 27.5 GPa and a density of 8.65 g/cm³. Its acoustic impedance is 37.0 MRayl.", "The three waves' speeds in km/s are 3.89, 2.69 and 2.69 along a. Over all directions they range from 0.89 to 4.87.", "Debye temperature: 232 K, from a mean speed of 1.88 km/s, which is over the single crystal's directions and weights the slowest waves most.", "Cahill's model gives 0.70 W/(m K) at 300 K for the conductivity that its lattice would have as a glass, which is roughly the least that it could have.", "In optB88-vdW it is a metal, whose electrons carry and scatter heat, so Slack's estimate is left out."]}, "run_times": {"this_calculation": ["The learned potential PET-OMat, finite-difference Hessian to precondition DFT's relaxation, 2 runs (4 atoms): 10 to 11 s each on 4 vCPUs (Intel Xeon).", "VASP, optB88-vdW relaxation in a fixed cell for the elastic constants, 2 runs (4 atoms, 17×17×17 k-mesh, 2 steps): 7.0 to 10 min each on 16 vCPUs (AMD EPYC).", "Together these used 4.6 vCPU-hours."]}}